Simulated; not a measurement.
{"formula": "MgMnP", "space_group": "Pnma", "property": "band gap", "method": {"name": "HSE06, without phonons or spin–orbit coupling", "program": "dft", "known_error": "In our tests HSE06 closed several narrow gaps, of up to 0.3 eV, and an optical one of 0.75 eV. A zero can also be false where the real crystal has a lower symmetry."}, "notes": ["The run keeps the crystal's symmetry, so it could miss a gap that needs orbitals or charges to order.", "The remaining notes are on the crystal's structure and ground state.", "r²SCAN can give a metal moments that are too large, or that the real one lacks, and can choose the wrong order.", "r²SCAN's large moments on Mn made several metals' volumes over 5% too large in our tests."], "values": {"band_gap_eV": 0.0}, "structure": {"cell": {"a": 6.662, "b": 3.827, "c": 7.203}, "sites": [["Mg", "4c", 0.0291, 0.25, 0.1755], ["Mn", "4c", 0.1306, 0.25, 0.5592], ["P", "4c", 0.2582, 0.25, 0.8751]], "relaxed_in": "r²SCAN", "starting_structure": "a calculated one from the Alexandria database"}, "ground_state": {"method": "r²SCAN", "program": "dft", "energy_above_hull_meV_per_atom": 65, "band_gap_eV": 0.0, "magnetic_order": "antiferromagnetic"}, "run_times": {"this_property": ["HSE06 single point with band energies (12 atoms, 108 k-points, bands at 9 k-points, spin-polarised): 2.1 min on 16 vCPUs (Intel Xeon).", "HSE06 single point (12 atoms, 108 k-points, spin-polarised): 91 s on 16 vCPUs (Intel Xeon).", "Together these used 58 vCPU-minutes."]}}